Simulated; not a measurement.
{"material": "amorphous SiO₂/largely crystalline HfO₂ with an oxide layer of 50% Ag and 50% Tl", "family": "dipole layers between amorphous silica and largely crystalline hafnia", "design": {"dopant": "Ag", "codopant": "Tl", "share": 50}, "added_cations_1e14_per_cm2": {"Ag": 3.63, "Tl": 3.63}, "method": "Learned potentials made this structure. NEP89 quenched the two films, and PET-MAD relaxed them, and then, with every mass set to 25 u, melted the middle of the stack at 5000 K, held it at 3200 K for 4.5 ps, cooled it to 1400 K in 9 ps and then to 100 K, and relaxed it. r²SCAN at 500 eV (PAW, Γ point, dipole correction) then relaxed it for up to 12 steps, towards 0.12 eV/Å. Atoms tagged 0 stayed where the potentials put them, and those tagged 2 moved as one body. The undoped stacks' and crystalline oxides' values were calculated beforehand in the DFT code, with the same PAW files. A threshold shift is the vacuum step of a blank, which is the same stack with a layer of HfO₂, less this stack's.", "check_against_measurements": "This method missed its check: for six elements, differences between mean shifts were 0.32 V off, where 0.25 was allowed and predicting no change gives 0.44. That supports a large change's direction, and not its size. The other quantities are unchecked. No measured shift was compared for Ag. No measured shift was compared for Tl.", "limits": "There is no silicon channel, gate metal or fixed charge, and the layer was put at the interface by hand. The potentials have no explicit long-range electrostatics. PET-MAD's energies favour large dipoles more than r²SCAN's do, so it probably exaggerates differences between layers. The slab's free faces can set its gap. The melt's height is fixed by an assumed volume for each oxide, which the added thickness mostly repeats.", "note": "This is one small glass. Its step scatters from glass to glass by 0.6 to 1.2 V, depending on the layer, so only the mean of many is a prediction. A state's shares are as the DFT code divides it among the atoms, and another division would give other shares.", "zero_of_the_shifts": "The blank only adds HfO₂ to HfO₂, which should shift nothing, yet its vacuum step lies 0.26 ± 0.05 V from that of the stack with no layer, for an unknown cause. So the zero of these shifts is unsure by about that much, and those from the blank were mostly more negative than the measured ones.", "threshold_shift_of_all_cells_V": {"mean": -0.949, "standard_error": 0.081, "cells": 123, "mean_from_the_stack_with_no_layer": -0.672}, "r2SCAN": {"vacuum_step_hafnia_less_silica_eV": -0.056, "slab_gap_eV": 2.34, "highest_filled_state_shares": {"Si": 0.0, "O": 0.48, "Hf": 0.02, "Ag": 0.39, "Tl": 0.1}, "lowest_empty_state_shares": {"Si": 0.02, "O": 0.33, "Hf": 0.04, "Ag": 0.34, "Tl": 0.26}, "threshold_shift_V": -1.57, "largest_force_left_eV_per_angstrom": 0.074, "dopants": {"Ag": {"effective_coordination_number": 2.82, "oxygen_bond_angstrom": 2.352, "share_of_its_oxygens_on_Si": 0.45, "share_of_its_oxygens_on_Hf": 0.55}, "Tl": {"effective_coordination_number": 2.79, "oxygen_bond_angstrom": 2.457, "share_of_its_oxygens_on_Si": 0.56, "share_of_its_oxygens_on_Hf": 0.44}}, "Si_O_Si_bridges": 46, "oxygens_on_one_Si": 4, "O_O_bonds": 0}, "structure_from_the_learned_potentials": {"cell_angstrom": [10.5, 10.5, 29.0], "elements": "Si Si O O Si O O Si O Si Si Si O O O O Si Si O O O O Si O O O O O Si O Si O O O O O Si O Si O Si O O O O O O O O O Si O Si Si Si Si O Si O O O O O Si Si O O O O O O Si O O O O O O Hf O O O O O Hf O O Hf O Hf O O Hf O O O Hf Hf O Hf Hf O O Hf O O O O Hf Hf O Hf Hf Hf O O O O Hf O O O O O O O Hf O Hf Hf O O Hf O O O O Hf Hf Hf O Hf O O O Ag Ag Ag Tl Tl Tl O Ag O Tl O", "tags": "100111101110010111010010101001011010100111000111111010001110000100111010112212212112222221111121121222211212222121211112221111112122212121211122111111111111", "positions_angstrom": [[5.804, 3.676, 13.668], [10.06, 7.42, 6.441], [2.42, 7.739, 7.579], [3.552, 8.125, 9.916], [7.607, 2.544, 11.53], [0.553, 3.416, 9.628], [6.007, 5.858, 10.092], [6.4, 3.985, 6.987], [5.69, 9.783, 10.562], [1.471, 0.984, 12.148], [4.044, 1.248, 13.755], [7.18, 6.887, 6.135], [9.618, 8.591, 7.493], [4.272, 8.656, 12.424], [2.889, 2.609, 8.503], [0.639, 9.34, 9.855], [0.119, 3.517, 11.18], [7.285, 4.891, 9.699], [6.654, 5.325, 6.045], [0.182, 5.08, 11.75], [2.307, 5.9, 5.784], [6.117, 7.909, 5.404], [4.857, 5.231, 11.092], [0.992, 3.598, 6.977], [4.109, 4.125, 10.179], [8.722, 7.001, 5.575], [9.822, 7.706, 11.487], [6.251, 1.048, 8.551], [8.091, 9.01, 7.858], [5.486, 4.762, 12.504], [3.432, 8.661, 8.429], [2.152, 0.758, 10.696], [6.941, 2.636, 13.017], [0.709, 1.144, 8.425], [6.88, 3.559, 10.537], [4.889, 4.062, 7.557], [9.347, 6.14, 11.639], [2.571, 5.163, 8.258], [4.986, 8.916, 6.029], [1.807, 8.053, 11.916], [1.545, 0.087, 9.332], [0.384, 10.236, 12.291], [0.806, 8.001, 5.537], [0.138, 6.085, 7.202], [6.625, 2.439, 6.406], [4.864, 0.756, 12.452], [7.521, 1.064, 10.935], [6.348, 4.301, 15.022], [9.144, 2.984, 11.543], [8.625, 5.633, 10.243], [3.327, 7.783, 11.457], [2.778, 10.134, 8.422], [0.478, 8.831, 11.393], [1.266, 2.675, 8.312], [3.678, 4.028, 8.624], [6.469, 0.862, 6.926], [3.697, 6.234, 11.607], [5.45, 9.761, 12.172], [4.386, 2.849, 13.896], [7.447, 4.266, 8.186], [7.717, 10.283, 6.87], [4.834, 8.659, 7.635], [3.55, 8.438, 5.342], [6.814, 0.153, 9.81], [1.484, 5.181, 7.032], [7.299, 7.582, 7.62], [0.996, 2.543, 12.15], [7.927, 9.57, 9.344], [7.807, 2.575, 18.01], [5.354, 0.035, 6.002], [6.672, 9.428, 13.144], [2.321, 7.546, 5.964], [5.333, 2.587, 17.889], [10.308, 7.809, 19.887], [3.636, 4.343, 23.607], [6.081, 7.837, 23.654], [7.768, 0.808, 19.964], [6.401, 6.085, 21.842], [7.518, 0.838, 22.122], [5.079, 0.854, 19.765], [3.68, 6.082, 21.646], [5.361, 6.094, 17.938], [2.573, 9.54, 18.02], [8.935, 9.585, 21.645], [7.519, 4.336, 22.128], [8.889, 7.838, 23.603], [3.635, 0.838, 23.597], [2.27, 7.834, 22.124], [6.076, 0.833, 23.647], [1.303, 4.414, 18.126], [2.591, 6.18, 18.032], [5.394, 9.578, 17.958], [9.197, 9.564, 19.52], [1.516, 4.273, 16.08], [8.883, 0.84, 23.599], [5.061, 7.83, 19.784], [1.264, 7.802, 18.466], [10.183, 6.085, 23.231], [7.856, 9.585, 17.953], [2.27, 4.337, 22.128], [4.934, 9.583, 23.226], [6.4, 2.588, 21.84], [1.155, 9.586, 21.844], [6.528, 4.341, 18.313], [10.29, 0.827, 19.647], [6.08, 4.332, 23.658], [2.557, 4.342, 19.906], [8.928, 2.591, 21.646], [4.932, 6.084, 23.234], [2.266, 0.837, 22.126], [3.679, 2.593, 21.648], [9.198, 6.065, 19.489], [7.521, 7.835, 22.128], [3.905, 2.586, 19.509], [1.151, 6.085, 21.837], [0.995, 0.725, 16.154], [2.555, 7.85, 20.022], [7.768, 7.858, 19.964], [9.208, 2.61, 19.481], [8.887, 4.343, 23.604], [3.683, 9.583, 21.642], [1.15, 2.586, 21.837], [2.557, 0.814, 19.959], [0.1, 6.169, 17.947], [5.094, 4.321, 19.735], [0.065, 2.631, 17.906], [1.276, 0.834, 18.197], [10.306, 4.349, 19.674], [10.182, 9.585, 23.233], [3.941, 6.064, 19.505], [0.831, 7.833, 23.654], [0.826, 0.837, 23.655], [4.932, 2.586, 23.233], [2.469, 0.947, 13.419], [0.83, 4.333, 23.654], [7.765, 4.336, 19.949], [3.639, 7.836, 23.596], [3.937, 9.603, 19.508], [10.181, 2.586, 23.231], [6.503, 7.812, 18.387], [4.483, 0.453, 15.069], [6.516, 0.851, 18.366], [6.406, 9.584, 21.834], [8.929, 6.088, 21.645], [0.081, 9.422, 17.975], [3.75, 3.575, 16.159], [9.334, 10.393, 16.211], [0.942, 4.923, 14.095], [6.841, 0.248, 14.994], [10.389, 2.563, 15.536], [6.878, 7.064, 14.44], [2.573, 2.522, 18.016], [8.669, 4.302, 14.47], [8.468, 5.966, 12.954], [2.497, 9.346, 15.394], [7.813, 6.091, 17.999]]}, "structure_after_r2SCAN": {"cell_angstrom": [10.5, 10.5, 29.0], "elements": "Si Si O O Si O O Si O Si Si Si O O O O Si Si O O O O Si O O O O O Si O Si O O O O O Si O Si O Si O O O O O O O O O Si O Si Si Si Si O Si O O O O O Si Si O O O O O O Si O O O O O O Hf O O O O O Hf O O Hf O Hf O O Hf O O O Hf Hf O Hf Hf O O Hf O O O O Hf Hf O Hf Hf Hf O O O O Hf O O O O O O O Hf O Hf Hf O O Hf O O O O Hf Hf Hf O Hf O O O Ag Ag Ag Tl Tl Tl O Ag O Tl O", "tags": "100111101110010111010010101001011010100111000111111010001110000100111010112212212112222221111121121222211212222121211112221111112122212121211122111111111111", "positions_angstrom": [[5.854, 3.628, 13.665], [10.06, 7.42, 6.441], [2.42, 7.739, 7.579], [3.54, 8.068, 9.889], [7.635, 2.521, 11.512], [0.571, 3.433, 9.611], [6.004, 5.836, 10.104], [6.4, 3.985, 6.987], [5.658, 9.752, 10.488], [1.504, 0.971, 12.126], [4.11, 1.168, 13.725], [7.18, 6.887, 6.135], [9.618, 8.591, 7.493], [4.202, 8.679, 12.372], [2.889, 2.609, 8.503], [0.622, 9.333, 9.837], [0.14, 3.515, 11.166], [7.284, 4.88, 9.706], [6.654, 5.325, 6.045], [0.187, 5.082, 11.705], [2.307, 5.9, 5.784], [6.117, 7.909, 5.404], [4.86, 5.204, 11.11], [0.992, 3.598, 6.977], [4.108, 4.115, 10.176], [8.722, 7.001, 5.575], [9.787, 7.706, 11.485], [6.251, 1.048, 8.551], [8.091, 9.01, 7.858], [5.49, 4.715, 12.511], [3.432, 8.661, 8.429], [2.169, 0.738, 10.67], [7.009, 2.63, 13.005], [0.709, 1.144, 8.425], [6.894, 3.537, 10.527], [4.889, 4.062, 7.557], [9.344, 6.128, 11.627], [2.571, 5.163, 8.258], [4.986, 8.916, 6.029], [1.768, 7.991, 11.861], [1.536, 0.077, 9.326], [0.407, 10.226, 12.271], [0.806, 8.001, 5.537], [0.138, 6.085, 7.202], [6.625, 2.439, 6.406], [4.959, 0.707, 12.426], [7.51, 1.039, 10.931], [6.394, 4.278, 15.014], [9.174, 2.946, 11.477], [8.621, 5.633, 10.225], [3.298, 7.748, 11.434], [2.778, 10.134, 8.422], [0.458, 8.817, 11.377], [1.266, 2.675, 8.312], [3.678, 4.028, 8.624], [6.469, 0.862, 6.926], [3.71, 6.214, 11.624], [5.455, 9.687, 12.106], [4.473, 2.76, 13.886], [7.447, 4.266, 8.186], [7.717, 10.283, 6.87], [4.834, 8.659, 7.635], [3.55, 8.438, 5.342], [6.804, 0.138, 9.803], [1.484, 5.181, 7.032], [7.299, 7.582, 7.62], [1.028, 2.531, 12.108], [7.934, 9.571, 9.338], [7.822, 2.359, 17.733], [5.354, 0.035, 6.002], [6.687, 9.243, 13.003], [2.321, 7.546, 5.964], [5.345, 2.38, 17.623], [10.338, 7.596, 19.626], [3.673, 4.126, 23.334], [6.118, 7.62, 23.382], [7.801, 0.599, 19.689], [6.438, 5.868, 21.57], [7.555, 0.621, 21.85], [5.108, 0.645, 19.503], [3.717, 5.865, 21.374], [5.369, 5.897, 17.662], [2.586, 9.321, 17.754], [8.972, 9.368, 21.373], [7.556, 4.12, 21.856], [8.926, 7.621, 23.331], [3.672, 0.621, 23.325], [2.307, 7.618, 21.852], [6.114, 0.616, 23.375], [1.317, 4.199, 17.922], [2.601, 5.968, 17.78], [5.398, 9.368, 17.69], [9.218, 9.348, 19.254], [1.582, 4.1, 15.864], [8.92, 0.623, 23.326], [5.095, 7.624, 19.524], [1.274, 7.587, 18.207], [10.22, 5.868, 22.959], [7.86, 9.363, 17.706], [2.307, 4.12, 21.856], [4.972, 9.366, 22.954], [6.437, 2.371, 21.568], [1.192, 9.369, 21.572], [6.548, 4.136, 18.024], [10.315, 0.606, 19.383], [6.117, 4.116, 23.386], [2.589, 4.133, 19.645], [8.966, 2.374, 21.374], [4.969, 5.867, 22.962], [2.304, 0.62, 21.854], [3.716, 2.376, 21.375], [9.21, 5.855, 19.216], [7.558, 7.618, 21.855], [3.939, 2.38, 19.243], [1.188, 5.868, 21.565], [1.055, 0.5, 15.896], [2.588, 7.642, 19.745], [7.802, 7.631, 19.689], [9.22, 2.393, 19.209], [8.924, 4.126, 23.332], [3.72, 9.366, 21.369], [1.187, 2.369, 21.564], [2.589, 0.589, 19.685], [0.105, 5.954, 17.683], [5.123, 4.118, 19.452], [0.084, 2.416, 17.656], [1.302, 0.631, 17.952], [10.327, 4.141, 19.426], [10.219, 9.368, 22.961], [3.97, 5.861, 19.235], [0.868, 7.616, 23.382], [0.863, 0.62, 23.383], [4.969, 2.369, 22.96], [2.536, 0.934, 13.353], [0.867, 4.116, 23.382], [7.794, 4.129, 19.659], [3.676, 7.619, 23.324], [3.958, 9.391, 19.241], [10.218, 2.369, 22.958], [6.52, 7.61, 18.128], [4.516, 0.306, 15.001], [6.532, 0.639, 18.11], [6.443, 9.367, 21.562], [8.966, 5.871, 21.373], [0.087, 9.205, 17.699], [3.812, 3.588, 16.08], [9.411, 10.124, 15.898], [0.972, 5.006, 14.036], [6.887, 0.036, 14.86], [10.502, 2.361, 15.266], [6.923, 6.895, 14.508], [2.58, 2.314, 17.778], [8.762, 4.209, 14.464], [8.482, 5.899, 12.941], [2.601, 9.129, 15.226], [7.83, 5.884, 17.71]]}, "run_times": ["melt and quench of 2 cells with the learned potential PET-MAD, 64 runs (156 atoms): 1,989 to 6,281 s each on 4 vCPUs (AMD EPYC, Intel Xeon).", "r²SCAN relaxation, 124 runs (156 atoms): 122 to 889 s each on 16 vCPUs (AMD EPYC, Intel Xeon).", "HSE06 single point, 4 runs (156 atoms): 450 to 810 s each on 16 vCPUs (AMD EPYC, Intel Xeon)."]}